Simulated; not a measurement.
{"formula": "C14H12CuN8S2", "space_group": "C2/c", "property": "band gap and magnetic moments under pressure", "method": {"name": "r²SCAN+rVV10, from cells of slightly less and more volume with the shape and atoms relaxed, at 0 K", "program": "dft", "known_error": "In our tests of r²SCAN on nine mostly stiff crystals without moments, the gap's dE/d ln V was on average 1.0 eV from the measured one and its dE/dP 7 meV per GPa, though a soft crystal's error per GPa can be many times that, and those tests say nothing of a magnet's slopes."}, "notes": ["Its molecules, chains or layers are only weakly bound to one another, so the modulus, and any slope per GPa, is rough.", "The remaining notes are on the crystal's structure and ground state.", "Without a U, the gap in r²SCAN+rVV10 of a compound with moments on an open d shell can be several times too narrow.", "r²SCAN+rVV10 can choose the wrong magnetic order, or give one to a crystal that really has none."], "caution": "Some of these results are doubtful; see the notes after them.", "structure": {"cell": {"a": 22.7, "b": 9.165, "c": 7.733, "beta": 102.2}, "sites": [["Cu", "4c", 0.25, 0.25, 0], ["C", "8f", 0.0233, 0.1373, 0.4757], ["C", "8f", 0.031, 0.1249, 0.9689], ["C", "8f", 0.0501, 0.285, 0.4581], ["C", "8f", 0.0541, 0.0117, 0.4442], ["C", "8f", 0.1423, 0.436, 0.8372], ["C", "8f", 0.1441, 0.2408, 0.691], ["C", "8f", 0.2142, 0.0603, 0.3616], ["N", "8f", 0.094, 0.4452, 0.7083], ["N", "8f", 0.0961, 0.3197, 0.6165], ["N", "8f", 0.1743, 0.3116, 0.8322], ["N", "8f", 0.2362, 0.0488, 0.9243], ["H", "8f", 0.0166, 0.3716, 0.4459], ["H", "8f", 0.0551, 0.2227, 0.9452], ["H", "8f", 0.0716, 0.2889, 0.3443], ["H", "8f", 0.0959, 0.0211, 0.3977], ["H", "8f", 0.1559, 0.4807, 0.4356], ["H", "8f", 0.1562, 0.137, 0.6434], ["S", "8f", 0.1841, 0.2104, 0.275]], "relaxed_in": "r²SCAN+rVV10", "starting_structure": "a measured one from the Crystallography Open Database"}, "values": {"gap_slope_with_pressure_meV_per_GPa": -55.6, "gap_slope_with_log_volume_eV": 0.85, "least_direct_gap_slope_with_log_volume_eV": 0.9, "log_moment_slope_with_log_volume": null, "hydrostatic_bulk_modulus_GPa": 15.4}, "ground_state": {"method": "r²SCAN+rVV10", "program": "dft", "energy_above_hull_meV_per_atom": 243, "band_gap_eV": 1.34, "magnetic_order": "antiferromagnetic", "kind_of_order_is_decided_in_this_method": false}, "notes_on_the_results": {"notes": ["With 2% less and more volume (steps of 0.02 in ln V), and the shape and atoms relaxed, in the same magnetic order, the pressure changes by +0.34 and −0.27 GPa, which is a bulk modulus of 15.4 GPa. Each 1% of volume changes a by 0.51%, b by 0.05% and c by 0.50%, and the angles too.", "The r²SCAN+rVV10 gap changes by −18 meV when squeezed and by +17 meV when stretched, so dE/d ln V is 0.85 eV and dE/dP is −55.6 meV per GPa.", "The least direct gap changes by −18 meV when squeezed and by +18 meV when stretched, so its dE/d ln V is 0.90 eV and its dE/dP is −58.5 meV per GPa.", "The moments are too weak for a slope, at 0.032 μB per atom. From the squeezed cell to the stretched one, the integral of the spin density's size is 0.032, 0.032 and 0.032 μB per atom.", "A slope of under 1 eV in the volume is within the method's error, so even its sign is unsure.", "The remaining notes are on the crystal's structure and ground state.", "The magnetic order is undecided, since the lowest states are too close to rank with confidence."]}, "run_times": {"this_property": ["r²SCAN+rVV10 relaxation in a fixed cell, 9 runs (74 atoms, 60 k-points, spin-polarised): from 1.9 min (1 step) to 7.9 min (10 steps) on 16 vCPUs (Intel Xeon), summing to 42 min.", "r²SCAN+rVV10 single point with band energies, 3 runs (74 atoms, 60 k-points, spin-polarised): from 1.7 min to 2.0 min (both of those: bands at 44 k-points) on 16 vCPUs (Intel Xeon), summing to 5.4 min.", "Together these used 13 vCPU-hours."]}}